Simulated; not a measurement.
{"formula": "AgIr2O6", "space_group": "P-31m", "property": "band gap", "method": {"name": "HSE06, without phonons or spin–orbit coupling", "program": "dft", "known_error": "In our tests HSE06 left no gap in two magnets that are measured to have one of about 1 eV or more."}, "notes": ["The calculation keeps the crystal's symmetry, so it could miss a gap that needs orbitals or charges to order, or atoms to pair.", "Spin–orbit coupling, which is left out, can open a gap in a partly filled 4d or 5d shell.", "An atomic sphere holds only a third to three quarters of a 4d or 5d ion's spin.", "The remaining notes are on the crystal's structure and ground state.", "Without a U, r²SCAN can turn an insulating oxide or halide with moments into a metal.", "The magnetic orders were compared without spin–orbit coupling, which is strong on Ir, and can change which is lowest.", "r²SCAN can give a metal moments that are too large, or that the real one lacks, and can choose the wrong order."], "caution": "The crystal's structure or ground state is in some doubt; see the notes after the results.", "structure": {"cell": {"a": 5.226, "c": 4.605}, "sites": [["Ag", "1a", 0, 0, 0], ["Ir", "2d", "1/3", "2/3", 0.5], ["O", "6k", 0.3734, 0, 0.2745]], "relaxed_in": "r²SCAN", "starting_structure": "a calculated one from the Alexandria database"}, "values": {"band_gap_eV": 0.0, "sizes_of_the_largest_moments_within_atomic_spheres_μB": {"Ir": 0.8, "O": 0.32}}, "ground_state": {"method": "r²SCAN", "program": "dft", "energy_above_hull_meV_per_atom": 54, "band_gap_eV": 0.0, "band_gap_with_spin_orbit_eV": 0.0, "magnetic_order": "antiferromagnetic"}, "notes_on_the_results": {"notes": ["The remaining notes are on the crystal's structure and ground state.", "In its magnetic order, a distortion strains the crystal by up to 1.2% and shifts atoms by up to 0.01 Å, which is averaged out in the structure that is given.", "Spin–orbit coupling takes the ground state's largest spin moment from 0.53 to 0.37 μB."]}, "run_times": {"this_property": ["HSE06 single point with band energies, 2 runs (18 atoms, 72 k-points, bands at 8 k-points, spin-polarised): 8.8 to 11 min each on 16 vCPUs (AMD EPYC).", "PBEsol+U single point, 6 runs (18 atoms, 12 k-points, spin-polarised): 6 to 18 s each on 4 vCPUs (Intel Xeon), summing to 78 s.", "PBEsol+U search for the lowest filling of the orbitals (18 atoms, 12 k-points, spin-polarised, light settings): 25 s on 4 vCPUs (Intel Xeon Platinum 8488C).", "Together these used 5.3 vCPU-hours."]}}